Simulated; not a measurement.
{"formula": "Gd2CBr", "space_group": "P6_3/mmc", "property": "plasma frequency and Fermi velocity", "method": {"name": "r²SCAN", "program": "The DFT code and BoltzTraP2 26.3.1", "known_error": "In our tests on 28 metals, its plasma frequencies missed the measured ones by 13% in the median and were mostly too high, most of all in the magnets Fe and FeSn, at 1.7 and 2.6 times the measured."}, "notes": ["BoltzTraP2 interpolated the bands from 260 irreducible k-points. The sums over the Fermi surface are at 300 K, without spin–orbit coupling. The plasma frequency is Drude's, unscreened. All electrons are taken to have one mean free path λ, which isn't calculated. Correlations that make electrons heavier are left out.", "These are the figures of the magnetic order that is given, and can change much with that order.", "The remaining notes are on the crystal's structure and ground state.", "r²SCAN can choose the wrong magnetic order in a metal."], "values": {"plasma_frequency_eV": 2.24, "rms_fermi_velocity_1e5_m_per_s": 4.04, "resistivity_times_mean_free_path_1e-16_ohm_m2": 42.7, "lowest_plasma_frequency_eV": 1.03, "highest_plasma_frequency_eV": 2.65, "resistivity_times_mean_free_path_along_best_axis_1e-16_ohm_m2": 31.5, "resistivity_times_mean_free_path_along_worst_axis_1e-16_ohm_m2": 147, "spin_polarisation_of_current_percent": 22}, "structure": {"cell": {"a": 3.733, "c": 14.295}, "sites": [["Gd", "4f", "1/3", "2/3", 0.5899], ["C", "2a", 0, 0, 0], ["Br", "2c", "1/3", "2/3", 0.25]], "relaxed_in": "r²SCAN", "starting_structure": "a calculated one from the Materials Project"}, "ground_state": {"method": "r²SCAN", "program": "dft", "energy_above_hull_meV_per_atom": 0, "magnetic_order": "ferromagnetic"}, "notes_on_the_results": {"notes": ["The plasma frequency is 2.65 eV in the ab plane and 1.03 along c, with a root mean square of 2.24.", "The resistivity times λ is 31.5 × 10⁻¹⁶ Ω m² in the ab plane and 147 along c, with a harmonic mean of 42.7.", "The mean plasma frequency is 1.75 eV for the majority spin and 1.40 eV for the minority spin, which add in squares. In these sums the two spins have 0.08 and 0.17 states per eV and atom, with root-mean-square velocities of 5.46 and 3.10 × 10⁵ m/s. With one relaxation time, the current's spin polarisation is 22%, in favour of the majority spin."]}, "run_times": {"this_property": ["r²SCAN single point with band energies, 5 runs (8 atoms, 676 k-points, spin-polarised): from 13 s (bands at 60 k-points) to 34 s (bands at 320 k-points) on 16 vCPUs (AMD EPYC), summing to 1.8 min.", "BoltzTraP2, band interpolation and Boltzmann transport, 3 runs (8 atoms, 6 bands): from 5 s (108 irreducible k-points) to 6 s (60 irreducible k-points) on 4 vCPUs (AMD EPYC), summing to 16 s.", "Together these used 30 vCPU-minutes."]}}